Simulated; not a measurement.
{"formula": "Na3ThF7", "space_group": "Cm", "property": "electric field gradients and quadrupole couplings", "method": {"name": "r²SCAN", "program": "dft", "known_error": "In our tests on 74 crystals, 83 quadrupole couplings of various elements lay typically 10% from the measured ones, and within 25% four times in five, though small ones can be far off."}, "notes": ["The gradients are for atoms at rest. Vzz is the tensor's principal value of largest size. A coupling is the size of eQVzz/h, for the isotope's tabulated quadrupole moment Q (Stone, IAEA, INDC(NDS)-0833, 2021). A site's number counts its element's sites in the structure's order.", "Spin–orbit coupling is left out, which can move the gradients at and beside Th. In our tests it moved some heavy elements' by next to nothing, and Bi's in Bi₂Se₃ by over half.", "We haven't compared a gradient at Th with measurement, so the known error doesn't cover it.", "The remaining notes are on the crystal's structure and ground state.", "The gap of a halide in r²SCAN is typically 25 to 35% too narrow, by our tests.", "With spin–orbit coupling a gap in r²SCAN is usually too narrow, so it needn't be nearer the real one than the gap without."], "caution": "Some of these results are doubtful; see the notes after them.", "values": {"sites": {"Na1": {"Vzz_1e21_V_per_m2": 1.07, "asymmetry": 0.54, "Vzz_axis": "at 85° to its shortest bond (to F)", "isotope": "23Na", "quadrupole_coupling_size_MHz": 2.68, "highest_NQR_line_MHz": 1.4}, "Na2": {"Vzz_1e21_V_per_m2": -0.82, "asymmetry": 0.96, "Vzz_axis": "at 15° to its shortest bond (to F)", "isotope": "23Na", "quadrupole_coupling_size_MHz": 2.07, "highest_NQR_line_MHz": 1.18}, "Th": {"Vzz_1e21_V_per_m2": 23.1, "asymmetry": 0.02, "isotope": "229Th", "quadrupole_coupling_size_MHz": 1738, "highest_NQR_line_MHz": 521}, "F1": {"Vzz_1e21_V_per_m2": 1.74, "asymmetry": 0.21}, "F2": {"Vzz_1e21_V_per_m2": 1.29, "asymmetry": 0.24}, "F3": {"Vzz_1e21_V_per_m2": -1.84, "asymmetry": 0.46}, "F4": {"Vzz_1e21_V_per_m2": -2.08, "asymmetry": 0.25}, "F5": {"Vzz_1e21_V_per_m2": 1.42, "asymmetry": 0.92}}}, "structure": {"cell": {"a": 7.803, "b": 8.113, "c": 6.615, "beta": 125.07}, "sites": [["Na", "2a", 0, 0, 0], ["Na", "4b", 0.0295, 0.2731, 0.59], ["Th", "2a", 0.4825, 0, 0.0534], ["F", "2a", 0.1254, 0, 0.7636], ["F", "2a", 0.3569, 0, 0.2942], ["F", "2a", 0.669, 0, 0.8839], ["F", "4b", 0.1836, 0.3083, 0.3421], ["F", "4b", 0.3986, 0.2427, 0.8402]], "relaxed_in": "r²SCAN", "starting_structure": "a calculated one from the Alexandria database"}, "ground_state": {"method": "r²SCAN", "program": "dft", "energy_above_hull_meV_per_atom": 59, "magnetic_order": "none"}, "notes_on_the_results": {"notes": ["Where the asymmetry is near 1, Vzz's sign and axis say little.", "The remaining notes are on the crystal's structure and ground state.", "Another structure of this formula, one built by analogy with a form of Na₃CeF₇, in space group Cm too, with much the same sites, lies 6 meV per atom below the crystal."]}, "run_times": {"this_property": ["r²SCAN single point with electric field gradients (11 atoms, 245 k-points): 37 s on 4 vCPUs (Intel Xeon)."]}}